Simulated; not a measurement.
{"formula": "RhNb3S6", "space_group": "P6_322", "property": "band gap", "method": {"name": "HSE06, without phonons or spin–orbit coupling", "program": "dft", "known_error": "In our tests HSE06 closed several narrow gaps, of up to 0.3 eV, and an optical one of 0.75 eV. A zero can also be false where the real crystal has a lower symmetry."}, "notes": ["The calculation keeps the crystal's symmetry, so it could miss a gap that needs orbitals or charges to order, or atoms to pair."], "structure": {"cell": {"a": 5.79, "c": 12.027}, "sites": [["Rh", "2c", "1/3", "2/3", 0.25], ["Nb", "2a", 0, 0, 0], ["Nb", "4f", "1/3", "2/3", 0.5041], ["S", "12i", -0.0008, 0.3318, 0.6302]], "relaxed_in": "r²SCAN", "starting_structure": "a guess, made by putting other elements into another crystal's structure, and relaxing or resizing it with learned potentials"}, "values": {"band_gap_eV": 0.0}, "ground_state": {"method": "r²SCAN", "program": "dft", "energy_above_hull_meV_per_atom": 0, "band_gap_eV": 0.0, "magnetic_order": "none"}, "notes_on_the_results": {"notes": ["The valence and conduction bands overlap, by at least 0.33 eV."]}, "run_times": {"this_property": ["HSE06 single point with band energies (20 atoms, 75 k-points, bands at 11 k-points): 1.8 min on 16 vCPUs (AMD EPYC).", "HSE06 single point (20 atoms, 75 k-points): 34 s on 16 vCPUs (AMD EPYC).", "Together these used 37 vCPU-minutes."]}}